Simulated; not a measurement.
{"formula": "CsPbI3", "space_group": "Pnma", "property": "the gap and the moments in a hybrid functional", "method": {"name": "a hybrid functional, starting from the crystal as relaxed in r²SCAN+rVV10", "program": "dft", "settings": {"hybrid": "PBE0"}, "run_in": "PBE0", "as_run": ["The DFT code calculated the crystal as relaxed in r²SCAN+rVV10, with no atom moved, in PBE0, which has 25% exact exchange at every range, with the rest of exchange and correlation from PBE."], "in_general": "Bands and any moments are made self-consistent in the hybrid from the ground state's magnetic order, with atoms held and without spin–orbit coupling. The less a crystal screens, the more exact exchange it needs. In our tests against 125 nonmagnetic solids' measured gaps, HSE06 was mostly nearer where PBE0 gave under 5 eV, which averaged 0.5 too wide. PBE0 was nearer above. Beyond 6.5 eV both fell short. The DFT code gives the levels and the moments, and our own scripts find the band edges among them.", "caveats": ["Spin–orbit coupling, which is left out, may narrow this gap. In our tests on 186 insulators with lead, pooled over methods from PBE and r²SCAN to hybrids and G₀W₀, it took 0.3 eV off the gap in the median, and up to 1.4.", "Two forms have this group. This is the yellow one, and the black perovskite is calculated apart."]}, "notes": ["The DFT code calculated the crystal as relaxed in r²SCAN+rVV10, with no atom moved, in PBE0, which has 25% exact exchange at every range, with the rest of exchange and correlation from PBE."], "values": {"band_gap_by_PBE0_in_eV": 3.85}, "structure": {"cell": {"a": 10.448, "b": 4.789, "c": 17.746}, "sites": [["Cs", "4c", 0.0836, 0.25, 0.1715], ["Pb", "4c", 0.3396, 0.25, 0.9391], ["I", "4c", 0.1999, 0.25, 0.7862], ["I", "4c", 0.3385, 0.25, 0.5022], ["I", "4c", 0.4669, 0.25, 0.1142]], "relaxed_in": "r²SCAN+rVV10", "starting_structure": "a measured one from the Crystallography Open Database"}, "notes_on_the_results": {"notes": ["Band gap (PBE0): 3.85 eV, indirect, from a point near k = (0, 0.17, 0) to the zone-boundary point k = (0.5, 0, 0). The least direct gap is 3.90 eV, at a point near k = (0.39, 0, 0). Spin–orbit coupling, which is left out, may narrow this gap. In our tests on 186 insulators with lead, pooled over methods from PBE and r²SCAN to hybrids and G₀W₀, it took 0.3 eV off the gap in the median, and up to 1.4. r²SCAN+rVV10's own gap is 2.82 eV, from a point near k = (0, 0.17, 0) to the zone-boundary point k = (0.5, 0, 0.5), and its least direct gap is 2.87 eV. Here k is in the reciprocal axes of the conventional cell."]}, "run_times": {"this_calculation": ["PBE0 single point with band energies (20 atoms, 10 k-points, bands at 9 k-points): 81 s on 32 vCPUs (Intel Xeon)."]}}